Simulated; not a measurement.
{"material": "SrCu2Si2", "structure_type": "space group I4/mmm", "space_group": "I4/mmm (139)", "method": "Plane-wave PAW DFT, on a perfect, fully ordered crystal. r²SCAN, PBEsol and RPBE each relaxed it at 0 K within its space group, and searched its primitive cell for a lower electronic or magnetic state. Each keeps its own lattice. The main method is r²SCAN, whose lattice and moments any further method takes, with no such search. Spin–orbit coupling is left out unless it's named. The linearised Boltzmann equation was solved with harmonic phonons and their couplings from density-functional perturbation theory. It leaves out thermal expansion, anharmonicity, defects, and scattering by other electrons or by spins. A mean resistivity is that of the mean conductivity. A mean free path is the Fermi surface's ρλ over the resistivity, unless it's weighted by the current.", "lab_check": "This method missed its lab check. At room temperature the main method differed from the measured phonon-limited resistivities of 10 compounds by a factor of 1.6 on average (7 too low). Studies of one compound can differ by 70%. It differed from 16 less certain values, most of which include defects' resistance, by a factor of 1.9 on average (15 too low).", "conventional_cell_by_method": {"r²SCAN": {"a_A": 4.1745, "c_A": 9.8923}, "PBEsol": {"a_A": 4.1356, "c_A": 9.8301}, "RPBE": {"a_A": 4.2455, "c_A": 10.0396}}, "primitive_cell_in_r²SCAN": {"vectors_A": [[-2.0873, 2.0873, 4.9462], [2.0873, -2.0873, 4.9462], [2.0873, 2.0873, -4.9462]], "fractional_sites": [["Sr", 0.0, 0.0, 0.0], ["Cu", 0.75, 0.25, 0.5], ["Cu", 0.25, 0.75, 0.5], ["Si", 0.3755, 0.3755, 0.0], ["Si", 0.6245, 0.6245, 0.0]]}, "by_method": {"r²SCAN": {"resistivity_uohm_cm": {"295 K": {"along a": 11.6, "along c": 7.66, "mean": 9.9}, "373 K": {"along a": 15.1, "along c": 10.0, "mean": 12.9}, "673 K": {"along a": 28.4, "along c": 18.9, "mean": 24.3}}, "at_295_K": {"mean_free_path_nm": {"along a": 12.0, "along c": 13.5}, "current_weighted_mean_free_path_nm": {"along a": 12.6, "along c": 13.8}}, "on_the_0_K_Fermi_surface": {"electron_phonon_coupling": 0.297, "transport_coupling": {"along a": 0.318, "along c": 0.301}, "log_mean_phonon_meV": 20.3, "squared_plasma_energy_eV2": {"along a": 29.7, "along c": 42.3}}}, "PBEsol": {"resistivity_uohm_cm": {"295 K": {"along a": 11.1, "along c": 7.21, "mean": 9.4}, "373 K": {"along a": 14.5, "along c": 9.45, "mean": 12.3}, "673 K": {"along a": 27.3, "along c": 17.9, "mean": 23.2}}, "at_295_K": {"mean_free_path_nm": {"along a": 12.5, "along c": 13.9}, "current_weighted_mean_free_path_nm": {"along a": 13.0, "along c": 14.2}}, "on_the_0_K_Fermi_surface": {"electron_phonon_coupling": 0.279, "transport_coupling": {"along a": 0.297, "along c": 0.285}, "log_mean_phonon_meV": 20.1, "squared_plasma_energy_eV2": {"along a": 29.1, "along c": 42.5}}}, "RPBE": {"resistivity_uohm_cm": {"295 K": {"along a": 12.5, "along c": 7.78, "mean": 10.4}, "373 K": {"along a": 16.3, "along c": 10.2, "mean": 13.6}, "673 K": {"along a": 30.5, "along c": 19.1, "mean": 25.4}}, "at_295_K": {"mean_free_path_nm": {"along a": 11.8, "along c": 13.3}, "current_weighted_mean_free_path_nm": {"along a": 12.3, "along c": 13.5}}, "on_the_0_K_Fermi_surface": {"electron_phonon_coupling": 0.289, "transport_coupling": {"along a": 0.301, "along c": 0.287}, "log_mean_phonon_meV": 19.6, "squared_plasma_energy_eV2": {"along a": 26.4, "along c": 40.0}}}, "r²SCAN with spin–orbit coupling": {"resistivity_uohm_cm": {"295 K": {"along a": 11.6, "along c": 7.68, "mean": 9.93}, "373 K": {"along a": 15.2, "along c": 10.1, "mean": 13.0}, "673 K": {"along a": 28.4, "along c": 19.0, "mean": 24.4}}, "at_295_K": {"mean_free_path_nm": {"along a": 12.0, "along c": 13.5}, "current_weighted_mean_free_path_nm": {"along a": 12.5, "along c": 13.8}}, "on_the_0_K_Fermi_surface": {"electron_phonon_coupling": 0.298, "transport_coupling": {"along a": 0.319, "along c": 0.302}, "log_mean_phonon_meV": 20.3, "squared_plasma_energy_eV2": {"along a": 29.6, "along c": 42.2}}}}, "mean_resistivity_at_295_K": {"range_across_methods_as_percent_of_their_mean": 10.0, "over_copper's_in_the_same_functional": {"r²SCAN": 5.97, "PBEsol": 5.8, "RPBE": 5.57, "r²SCAN with spin–orbit coupling": 5.99}}, "convergence_in_r²SCAN_at_295_K": {"meshes": {"electrons": [20, 20, 20], "phonons": [4, 4, 4], "scattering": [16, 16, 16]}, "compared_with": "only a scattering mesh of half the divisions", "largest_change_of_the_resistivity_along_an_axis_percent": -0.6}, "run_times": ["r²SCAN relaxation of the crystal, with a search for lower electronic states, in the DFT code (5 atoms): 254 s on 32 vCPUs (AMD EPYC).", "PBEsol relaxation of the crystal, with a search for lower electronic states, in the DFT code (5 atoms): 272 s on 32 vCPUs (AMD EPYC 9755).", "RPBE relaxation of the crystal, with a search for lower electronic states, in the DFT code (5 atoms): 269 s on 32 vCPUs (Intel Xeon).", "r²SCAN phonons and phonon-limited resistivity, in the DFT code, 2 runs (5 atoms): 101 to 121 s each on one H100.", "PBEsol phonons and phonon-limited resistivity, in the DFT code, 2 runs (5 atoms): 64 to 77 s each on one H100.", "RPBE phonons and phonon-limited resistivity, in the DFT code (5 atoms): 60 s on one H100.", "r²SCAN with spin–orbit coupling phonons and phonon-limited resistivity, in the DFT code, 2 runs (5 atoms): 10,464 to 23,215 s each on 32 vCPUs (AMD EPYC, Intel Xeon).", "RPBE phonons and phonon-limited resistivity, in the DFT code (5 atoms): 855 s on 32 vCPUs (Intel Xeon)."]}